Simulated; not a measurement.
{"formula": "C", "space_group": "R-3m", "property": "dilute substitutional solute", "of": {"solute": "N", "on_the_site_of": "C"}, "method": {"name": "r²SCAN+rVV10 supercell, relaxed in a fixed cell and corrected for its strain", "program": "dft", "known_error": "In pure non-magnetic metals, plain r²SCAN missed 22 measured heats of solution by 0.13 eV on average and up to 0.5, 32 changes of volume by 0.6 Å³ and up to 3.8, with transition metals' the worst, and 18 bindings with a vacancy by 0.07 eV and up to 0.2, and all three heats at saturation were 0.3 to 0.7 eV too high."}, "notes": ["One atom of N took the place of one of C in a supercell of 98 atoms that repeats every 10.0 Å, and the atoms were relaxed in the fixed cell."], "caution": "Some of these results are doubtful; see the notes after them.", "structure": {"cell": {"a": 2.455, "c": 10.049}, "sites": [["C", "6c", 0, 0, 0.1667]], "relaxed_in": "r²SCAN+rVV10", "starting_structure": "a measured one from the Crystallography Open Database"}, "values": {"replaces": "C", "heat_of_solution_from_its_element_eV": 0.86, "heat_of_solution_at_saturation_eV": 0.86, "change_of_volume_Å3_per_solute_atom": -1.8, "strongest_binding_with_a_neighbouring_vacancy_eV": 3.04}, "ground_state": {"method": "r²SCAN+rVV10", "program": "dft", "energy_above_hull_meV_per_atom": 0, "magnetic_order": "none"}, "notes_on_the_results": {"notes": ["Its heat of solution is 0.86 eV, counted from N₂ molecules. None of the compounds of N that were calculated would form first, so the heat at saturation is the same. The higher the heat at saturation, the less dissolves.", "Relaxing moves the nearest atoms: 3 C by 0.01 Å inwards. The N stays on the site, and as nearest neighbours has 3 C at 1.40 Å. By the cell's stress and the host's bulk modulus, each atom of N would shrink the crystal by 1.8 Å³, or 20% of a mean atom's volume. This state has no moments, and no run started with one on the solute.", "Its binding energy with a vacancy of C at 1.42 Å is 3.04 eV, so they attract. There the N moves 0.15 Å away from the empty site. That is counted from the solute and the vacancy in cells of their own, with every cell corrected for its strain. The binding of 3.04 eV is counted from cells with net moments of 0.0 μB for the pair, 1.5 for the lone vacancy and 0.0 for the lone N, which the real crystal may lack.", "No site between the atoms was calculated. Each cell was relaxed again after the N, or a lone vacancy's neighbour, had been pushed 0.3 Å off its place, so that no symmetry could hold it. That lowered the cell's energy by 0.59 eV for the lone vacancy of C, and the results above are for that form. A lower form may still have been missed. Zero-point motion and the entropy of vibrations are left out.", "Only the neutral solute was calculated. The host's bands only touch or overlap slightly, so the real crystal may have a gap, and a charged solute may then cost less.", "The remaining notes are on the crystal's structure and ground state.", "The ground state's bands, in r²SCAN+rVV10, touch or overlap only slightly, and that functional can close a real gap."]}, "run_times": {"this_property": ["Choice of a supercell: 3 s on 16 vCPUs (AMD EPYC).", "r²SCAN+rVV10 single point, 3 runs (2 atoms, 3,136 k-points): 5 s each on 4 vCPUs (AMD EPYC), summing to 15 s.", "r²SCAN+rVV10 single point, 8 runs: from 27 s (97 atoms, 4×4×4 k-mesh) to 2.4 min (97 atoms, 4×4×4 k-mesh, spin-polarised) on 16 vCPUs, summing to 7.0 min.", "r²SCAN+rVV10 relaxation in a fixed cell, 11 runs (3×3×3 k-mesh): from 21 s (98 atoms, 4 steps) to 2.5 min (97 atoms, spin-polarised, 8 steps) on 16 vCPUs, summing to 11 min.", "Together these used 4.7 vCPU-hours.", "Its runs, timed or not, include those on the perfect crystal, but not any shared ones behind its elements' energies and its competing phases."]}}